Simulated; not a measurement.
{"formula": "WMoSe4", "space_group": "P-6m2", "property": "barrier to an atom's migration", "of": {"atom": "Se", "mechanism": "interstitial", "path": "the easiest"}, "method": {"name": "HSE06 in a supercell, on paths from nudged elastic bands in the learned potential PET-MAD", "program": "The DFT code, with UPET 0.3.1 and ASE 3.30 for the paths", "known_error": "In our tests on 21 barriers of charged defects in insulators, nearly all of them vacancies, HSE06 missed the measured one by 0.16 eV on average and was too low in 17, where r²SCAN missed by 0.13 eV; none of those defects was neutral."}, "notes": ["The barrier is the least energy, above the lowest form of one isolated interstitial, at which the hops that were found join into an endless path. The energy to make the interstitial, its binding to other defects, and zero-point motion are left out.", "The supercell has 48 atoms and repeats every 8.7 Å, with the crystal's lattice held. The supercell is neutral, but its interstitial may pass charge to the crystal's bands, and a real one may be charged. The lattice is r²SCAN+rVV10's, and HSE06's own could give another barrier. Nothing is added to HSE06 for the dispersion forces that the ground state's method has.", "The potential's own figures, the hops' lengths and the size corrections come from structures that the learned potential PET-MAD relaxed and DFT didn't. The potential was trained on r²SCAN.", "Each energy has its own size correction, for the strain between the defect and its periodic copies, which the potential finds in a cell of 288 atoms.", "HSE06 samples the supercell's whole zone with one special k-point.", "The search follows a limited number of forms and hops, and can miss a lower path.", "Fixed settings of the search for hops, unless a run says otherwise: BFGS relaxes the defect's forms to 0.015 eV/Å or for 150 steps, whichever comes first. Each hop is first relaxed halfway along, in up to 5 of the roomiest ways past the atoms in between. Only hops that may bear on a barrier, and a few more, get a band, by one of those ways. Another way gets one only if its middle lies below that band's top, so a lower way can be missed. A band starts with 5 to 9 images between its ends, and has springs of 1 eV/Å² and the improved tangent. FIRE moves it to 0.3 eV/Å or for 25 steps, and then, with its top image climbing and looser limits for the others, to 0.04 eV/Å or for 80 steps. A band that passes a resting place is split there. A top image that hasn't settled is then moved on its own, by BFGS. A hop is given up if its ends relax to other places, if over 0.12 eV/Å is left on its top image, or if an atom jumps over 2.2 Å between images. In a larger cell BFGS relaxes each form and saddle to 0.01 eV/Å or for 110 steps, with a saddle kept from moving along its band. Any band still running 120 minutes into the search is stopped, and so is any relaxation at 180 minutes.", "Fixed settings of DFT's correction of a hop: it takes up to 10 quasi-Newton steps, which start from the potential's force constants and move no atom over 0.2 Å. They end once the next is predicted to change the energy by under 0.02 eV, or 0.06 after the last that is allowed, and that change is added. A saddle whose first forces reach 0.15 eV/Å (rms) is also tested by a step off it, if any step is left. HSE06 takes its own such steps after the semilocal functional's, from that one's geometry and force constants wherever it has settled the cell.", "The values leave out spin–orbit coupling."], "caution": "Some of these results are doubtful; see the notes after them.", "structure": {"cell": {"a": 3.305, "c": 13.125}, "sites": [["W", "1a", 0, 0, 0], ["Mo", "1d", "1/3", "2/3", 0.5], ["Se", "2h", "1/3", "2/3", 0.1267], ["Se", "2i", "2/3", "1/3", 0.3737]], "relaxed_in": "r²SCAN+rVV10", "starting_structure": "a calculated one from the Open Quantum Materials Database"}, "values": {"barrier_eV": 0.32, "path_crosses_the_crystal": "in the ab plane", "hops_calculated_in_DFT": [{"between": "form A and form B", "length_Å": 2.02, "direction": "along a", "saddle_above_the_lowest_form_eV": 0.32}], "energy_above_the_lowest_form_eV": {"form A": 0.0, "form B": 0.0}, "neighbours_of_the_moving_atom": {"at_the_limiting_saddle": "1 Se at 2.16 Å", "nearest_other_atom_there": "Se at 2.79 Å", "nearest_Se_there_had_they_not_moved": "1.57 Å"}, "size_correction_in_the_barrier_eV": 0.0, "by_the_learned_potential_alone": {"barrier_eV": 0.29, "energies_along_the_limiting_hop_without_size_correction_eV": [0.0, 0.09, 0.24, 0.29, 0.24, 0.09, 0.01], "limiting_hop_bows_by_Å": 0.4}}, "ground_state": {"method": "r²SCAN+rVV10", "program": "dft", "energy_above_hull_meV_per_atom": 3, "magnetic_order": "none"}, "notes_on_the_results": {"notes": ["As the potential relaxes it, without DFT, the interstitial can rest in several forms. Form A is at (0.54, 0.46, 0.25), with 2 Se at 2.26 to 2.44 Å. Form B, which is 0.01 eV higher, is at (0.54, 0.07, 0.25), with 2 Se at 2.27 to 2.43 Å. Form C, which is 0.62 eV higher, is at (0.00, 0.00, 0.26), with 1 W at 3.58 Å and 6 Se at 2.59 to 2.77 Å.", "The path also needs 1 other kind of hop, with a lower saddle, which this calculation left to the potential.", "For comparison, r²SCAN+rVV10 by the DFT code puts the limiting saddle 0.31 eV above the same form of the interstitial, with the same correction for the cell's size, where HSE06 has 0.32.", "The interstitial and the saddle were both started with a spin, and ended with none.", "On the interstitial as r²SCAN+rVV10 had relaxed it, HSE06 found forces of 0.25 eV/Å (rms), and took 1 step, which moved atoms by up to 0.07 Å. On the saddle as r²SCAN+rVV10 had relaxed it, HSE06 found forces of 0.23 eV/Å (rms), and took 1 step, which moved atoms by up to 0.04 Å.", "Of 40 candidate hops, the potential has a finished band for 3. With no correction for the cell's size, it has the limiting hop's top at 0.29 eV. The lowest hops that this calculation left to the potential are one from form A to form B, of 1.27 Å along a, with its top at 0.09 eV; one from form B to form B, of 1.30 Å along [110], at 0.10 eV. Those with no finished band include one from form A to form A, in which 2 atoms move, by 3.74 and 3.12 Å, whose roughly relaxed middle lies at 0.57 eV.", "For such a defect a potential can be much farther from DFT than for a simple ion in a salt. To the potential this lattice is squeezed, with a mean pressure of 1.7 GPa, which can shift its own values.", "In the supercell the potential has 0.29 eV for the saddle that limits its own easiest path, and on the same structures, with no atom moved, a second potential, PET-OMat, has 0.36 eV.", "The remaining notes are on the crystal's structure and ground state.", "The crystal's relaxation began in space group Amm2 with 6 atoms in the primitive cell, and ended within 0.03 Å of the higher symmetry of space group P-6m2.", "At its size, the gap in r²SCAN+rVV10 is typically 20 to 40% too narrow, by our tests, and can be under half the real one."]}, "run_times": {"this_property": ["HSE06 single point, 8 runs: from 12 s (6 atoms, 60 k-points) to 2.5 min (49 atoms, 1 k-point, spin-polarised) on 16 vCPUs (AMD EPYC), summing to 14 min.", "r²SCAN+rVV10 single point, 7 runs: from 8 s (6 atoms, 60 k-points) to 58 s (49 atoms, 1 k-point, spin-polarised) on 4 vCPUs (AMD EPYC), summing to 5.7 min.", "The learned potential PET-MAD, relaxations and nudged elastic bands for an interstitial's hops, then single points of the smaller cell in PET-OMat (49 atoms, at least 3 paths, minima and saddles relaxed again with 289 atoms): 18 min on 16 vCPUs (AMD EPYC).", "The learned potential PET-MAD, finite-difference Hessian to precondition DFT's steps, 3 runs (49 atoms): 27 to 29 s each on 4 vCPUs (Intel Xeon), summing to 84 s.", "Together these used 9.1 vCPU-hours."]}}